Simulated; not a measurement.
{"formula": "InF3", "space_group": "R-3c", "property": "relaxed structure and ground state", "method": {"name": "RPBE", "program": "dft", "in_general": "The crystal is relaxed with density functional theory in a plane-wave PAW code, using RPBE, a GGA functional, with spin. DFT starts from a learned potential's guess (PET-MAD or PET-OMat) where that lies near the starting structure, and from the starting structure too where the guess goes far. A few collinear magnetic orders are tried wherever a moment survives, and the relaxation keeps the starting symmetry unless such an order lowers it. All this is at 0 K, for perfectly ordered crystals, without zero-point energy, spin–orbit coupling, a Hubbard U or long-range dispersion forces."}, "structure": {"cell": {"a": 5.761, "c": 14.683}, "sites": [["In", "6b", 0, 0, 0], ["F", "18e", 0.414, 0, 0.25]], "relaxed_in": "RPBE", "starting_structure": "a measured one from the Crystallography Open Database", "before_relaxation": {"space_group": "R-3c", "cell": {"a": 5.41, "c": 14.377}, "sites": [["In", "6b", 0, 0, 0], ["F", "18e", 0.3916, 0, 0.25]]}}, "values": {"volume_Å3_per_atom": 17.58, "density_g_per_cm3": 4.06, "formation_energy_eV_per_atom": -2.422, "band_gap_eV": 3.82, "least_direct_gap_eV": 3.82, "magnetic_order": "none"}, "measured": ["Measured at an unlisted temperature: a = 5.410 Å and c = 14.377 Å (Hoppe and Kissel, Journal of Fluorine Chemistry 24, 327, 1984; COD 1535574). The relaxed volume is 15.8% larger. In the measured cell, the relaxed fractional coordinates put every atom within 0.13 Å of its measured place."], "notes_on_the_results": {"notes": ["Relaxed InF₃: space group R-3c, 8 atoms in the primitive cell, 17.58 Å³ per atom, 4.06 g/cm³", "Neighbours: In has 6 F at 2.12 Å [InF₆ octahedron]. F has 2 In at 2.12 Å (153° apart).", "DFT ends in this structure both from the starting structure and from a learned potential's guess.", "Formation energy: −2.422 eV per atom, from tetragonal In (space group I4/mmm) and F₂ molecules.", "Magnetism: no moments survive from a start with parallel spins.", "Band gap (RPBE): 3.82 eV, direct, at Γ."]}, "run_times": {"this_calculation": ["RPBE single point, 3 runs (8 atoms): from 2 s (320 k-points) to 3 s (108 k-points, spin-polarised) on 4 vCPUs (AMD EPYC), summing to 8 s.", "RPBE relaxation, 3 runs (8 atoms): from 2 s (4×4×4 k-mesh, 2 steps) to 22 s (108 k-points, 11 steps) on 4 vCPUs, summing to 35 s.", "RPBE single point with band energies, 2 runs (8 atoms, 4×4×4 k-mesh): 2 s (bands at 14 k-points) and 3 s (bands at 60 k-points) on 4 vCPUs (AMD EPYC).", "Together these used 3.2 vCPU-minutes."]}}